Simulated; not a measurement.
{"series": "Al(CH3O)(CH3)2*, on the clean faces of conductors", "what_changes": "the face", "about": "These values are gathered from the members' own records, and the series may have further members that aren't given here. A pair of members is compared in the methods that have both. The methods disagree on it if two put it in opposite orders, each by more than any stated margin, and it's otherwise too close to tell if one is within that margin. Signs are counted likewise. A percentage is null where the mean size is within the margin. Agreement between methods doesn't show that they're right.", "quantities": [{"quantity": "the energy of Al(CH3O)(CH3)2(g) → Al(CH3O)(CH3)2*, in eV", "methods_and_checks": ["Plane-wave PAW DFT. rev-vdW-DF2 made the structures and vibrations, from starts that learned potentials proposed, and r²SCAN+rVV10, optB88-vdW and RPBE are single points on those structures. optB88-vdW is close kin to rev-vdW-DF2, so their agreement shows little, and RPBE has no dispersion, so it binds large fragments too weakly. A star marks what is adsorbed. Each fragment is alone in its cell on a clean face, where a film that grows is crowded and rough. Energies are electronic, with no zero-point energy unless they say so. Against 9 binding energies of H, O and small molecules on Ru, Rh and Ir, derived from measurements, the mean absolute error was 0.33 eV (29% of the mean size) in rev-vdW-DF2, 0.49 (43%) in r²SCAN+rVV10, 0.33 (29%) in optB88-vdW and 0.29 (25%) in RPBE. In rev-vdW-DF2, all of them were too strong. RPBE's error is mostly that of NH₃ and two alkanes, which it binds too weakly or not at all. In rev-vdW-DF2, 7 differences between them of over 0.2 eV (0.61 on average) were 25% off, and 100% had the right sign. So rev-vdW-DF2 missed our pass mark (0.2 eV and 25%, with differences under 50% off and 85% right in sign). Trends between faces are barely tested. No measured case had a halogen, a precursor or a large ligand, or was on Mo or a compound. In all 26 whole reactions that were checked against tabulated enthalpies (of metal halides, carbonyls and RuO₄), all four methods put the way from the gaseous precursor to the film too far uphill, by a mean 1.6 to 1.9 eV a molecule (47% to 57% of the mean size). Their spread doesn't show this error, and how it's shared among the steps is unknown."], "members": [{"member": "Al₃Ta(110)", "rev-vdW-DF2": -2.0, "r²SCAN+rVV10": -2.24, "optB88-vdW": -1.99, "RPBE": -0.99}, {"member": "D0₂₃-ZrAl₃(110)", "note": "In DFT 3 of its 5 starts didn't stay whole, and the lowest of those became Al(CH3O)(CH3)* + CH3*, so this minimum may be a high and short-lived one, whose energy is no guide to how strongly the face binds it.", "rev-vdW-DF2": -1.94, "r²SCAN+rVV10": -2.16, "optB88-vdW": -1.94, "RPBE": -0.96}], "agreement": {"margin": 0.05, "all methods but RPBE": {"on_each_member's_sign": {"agree": 2, "disagree": 0}, "on_each_pair's_order": {"agree": 0, "disagree": 0, "too_close_to_tell": 1}}, "all methods": {"on_each_member's_sign": {"agree": 2, "disagree": 0}, "on_each_pair's_order": {"agree": 0, "disagree": 0, "too_close_to_tell": 1}}, "r²SCAN+rVV10 against rev-vdW-DF2": {"on_each_member's_sign": {"agree": 2, "disagree": 0}, "on_each_pair's_order": {"agree": 1, "disagree": 0}, "mean_difference": -0.23, "mean_absolute_difference_as_percent_of_the_mean_size": 11.7, "mean_absolute_difference_in_changes_between_members_as_percent_of_their_mean_size": 33.3}, "optB88-vdW against rev-vdW-DF2": {"on_each_member's_sign": {"agree": 2, "disagree": 0}, "on_each_pair's_order": {"agree": 0, "disagree": 0, "too_close_to_tell": 1}, "mean_difference": 0.005, "mean_absolute_difference_as_percent_of_the_mean_size": 0.3, "mean_absolute_difference_in_changes_between_members_as_percent_of_their_mean_size": 16.7}, "RPBE against rev-vdW-DF2": {"on_each_member's_sign": {"agree": 2, "disagree": 0}, "on_each_pair's_order": {"agree": 0, "disagree": 0, "too_close_to_tell": 1}, "mean_difference": 0.995, "mean_absolute_difference_as_percent_of_the_mean_size": 50.5, "mean_absolute_difference_in_changes_between_members_as_percent_of_their_mean_size": 50.0}}}]}